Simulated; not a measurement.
{"formula": "La3Co7Ni2", "space_group": "R-3m", "property": "magnetic moments under pressure", "method": {"name": "r²SCAN, from cells of slightly less and more volume with the shape and atoms relaxed, at 0 K", "program": "dft", "known_error": "In our tests of r²SCAN on three strongly magnetic metals, the net moment's fall with pressure was within 12% of the measured one in two of them, but three times too small in YFe₂, and in 29 crystals whose d ln m/d ln V was 1 or more, another meta-GGA found no magnetic order in half, and typically differed by a factor of two in the rest."}, "notes": ["The remaining notes are on the crystal's structure and ground state.", "r²SCAN puts the magnetic metals Cr, Fe and Co too low in energy beside many of their compounds, so one that has been made can seem unstable, most of all where that element is among its competing phases.", "r²SCAN can give a metal moments that are too large, or that the real one lacks, and can choose the wrong order."], "caution": "The crystal's structure or ground state is in some doubt; see the notes after the results.", "structure": {"cell": {"a": 4.961, "c": 26.265}, "sites": [["La", "3a", 0, 0, 0], ["La", "6c", 0, 0, 0.138], ["Co", "3b", 0, 0, 0.5], ["Co", "18h", 0.1654, 0.8346, 0.4114], ["Ni", "6c", 0, 0, 0.3325]], "relaxed_in": "r²SCAN", "starting_structure": "a calculated one from the Alexandria database"}, "values": {"log_moment_slope_with_log_volume": 0.99, "hydrostatic_bulk_modulus_GPa": 103}, "ground_state": {"method": "r²SCAN", "program": "dft", "energy_above_hull_meV_per_atom": 90, "magnetic_order": "ferrimagnetic", "kind_of_order_is_decided_in_this_method": false}, "notes_on_the_results": {"notes": ["With 2% less and more volume (steps of 0.02 in ln V), and the shape and atoms relaxed, in the same magnetic order, the pressure changes by +2.15 and −1.95 GPa, which is a bulk modulus of 103 GPa. Each 1% of volume changes a by 0.28% and c by 0.43%.", "The integral of the spin density's size, which is 1.15 μB per atom, changes by −2.01% when squeezed and by +1.94% when stretched, so d ln m/d ln V is 0.99. The net moment changes by +0.003 and −0.004 μB per formula unit.", "The remaining notes are on the crystal's structure and ground state.", "The magnetic order is undecided, since most of the net moment is that of Co spins, alone or in chains or layers, on which the other spins' couplings largely cancel, and no order was obtained that differs only in that these alternate.", "In its magnetic order, a distortion shifts atoms by up to 0.01 Å, which is averaged out in the structure that is given."]}, "run_times": {"this_property": ["r²SCAN relaxation in a fixed cell, 5 runs (12 atoms, 500 k-points, spin-polarised): from 34 s (2 steps) to 98 s (4 steps) on 16 vCPUs, summing to 6.0 min."]}}